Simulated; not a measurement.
{"formula": "VWCr", "space_group": "Cmcm", "property": "plasma frequency and Fermi velocity", "method": {"name": "r²SCAN", "program": "The DFT code and BoltzTraP2 26.3.1", "known_error": "In our tests on 28 metals, its plasma frequencies missed the measured ones by 13% in the median and were mostly too high, most of all in the magnets Fe and FeSn, at 1.7 and 2.6 times the measured."}, "notes": ["BoltzTraP2 interpolated the bands from 434 irreducible k-points. The sums over the Fermi surface are at 300 K, without spin–orbit coupling. The plasma frequency is Drude's, unscreened. All electrons are taken to have one mean free path λ, which isn't calculated. Correlations that make electrons heavier are left out.", "The remaining notes are on the crystal's structure and ground state.", "r²SCAN puts the magnetic metals Cr, Fe and Co too low in energy beside many of their compounds, so one that has been made can seem unstable, most of all where that element is among its competing phases."], "values": {"plasma_frequency_eV": 5.81, "rms_fermi_velocity_1e5_m_per_s": 6.35, "resistivity_times_mean_free_path_1e-16_ohm_m2": 9.79, "lowest_plasma_frequency_eV": 5.15, "highest_plasma_frequency_eV": 6.13, "resistivity_times_mean_free_path_along_best_axis_1e-16_ohm_m2": 8.76, "resistivity_times_mean_free_path_along_worst_axis_1e-16_ohm_m2": 12.1}, "structure": {"cell": {"a": 4.219, "b": 9.036, "c": 4.249}, "sites": [["V", "4c", 0, 0.0881, 0.25], ["W", "4c", 0, 0.4108, 0.25], ["Cr", "4c", 0, 0.7505, 0.25]], "relaxed_in": "r²SCAN", "starting_structure": "a calculated one from the Alexandria database"}, "ground_state": {"method": "r²SCAN", "program": "dft", "energy_above_hull_meV_per_atom": 74, "magnetic_order": "none"}, "notes_on_the_results": {"notes": ["The plasma frequency is 6.13 eV along a, 6.08 along c and 5.15 along b, with a root mean square of 5.81. On their own k-mesh, these sums have 0.43 states per eV and atom at the Fermi level.", "The resistivity times λ is 8.76 × 10⁻¹⁶ Ω m² along a, 9.10 along c and 12.1 along b, with a harmonic mean of 9.79."]}, "run_times": {"this_property": ["r²SCAN single point with band energies, 2 runs (6 atoms, 640 k-points): 22 s (bands at 168 k-points) and 24 s (bands at 320 k-points) on 4 vCPUs (Intel Xeon).", "r²SCAN single point with band energies (6 atoms, 640 k-points, bands at 434 k-points): 7 s on 16 vCPUs (Intel Xeon).", "BoltzTraP2, band interpolation and Boltzmann transport, 2 runs (6 atoms, 8 bands): 14 s (168 irreducible k-points) and 14 s (434 irreducible k-points) on 4 vCPUs (AMD EPYC).", "Together these used 6.8 vCPU-minutes."]}}